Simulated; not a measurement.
{"formula": "Y2TiTaSi2", "space_group": "P-4m2", "property": "Bader charges", "method": {"name": "r²SCAN, with Bader's analysis of the density", "program": "our DFT code", "known_error": "In our tests on over 100 crystals, our DFT code's and VASP's mean charges of an element differed by 0.01 e in the median, and by about 0.3 e at most, in perchlorates, where our DFT code's match a calculation with all the electrons."}, "notes": ["A Bader charge is not an oxidation state: in a salt it's usually smaller, and in an alloy it also counts how the atoms share the space.", "Our own script averages the atoms' charges, and gives any maximum of the density on a bond between two like atoms of a non-metal or metalloid to those atoms.", "Electrons between the atoms, as in an electride, count as an atom's unless the density has a maximum there.", "The values leave out spin–orbit coupling."], "caution": "The crystal's structure or ground state is in some doubt; see the notes after the results.", "values": {"mean_charges_e": {"Y": 1.53, "Ti": 1.07, "Ta": 0.05, "Si": -2.09}, "mean_basin_volumes_Å3": {"Y": 17.1, "Ti": 11.7, "Ta": 20.5, "Si": 28.6}}, "structure": {"cell": {"a": 4.003, "c": 7.717}, "sites": [["Y", "2g", 0, 0.5, 0.3473], ["Ti", "1a", 0, 0, 0], ["Ta", "1b", 0.5, 0.5, 0], ["Si", "2g", 0, 0.5, 0.765]], "relaxed_in": "r²SCAN", "starting_structure": "a calculated one from the Open Quantum Materials Database"}, "ground_state": {"method": "r²SCAN", "program": "our DFT code", "energy_above_hull_meV_per_atom": 19, "magnetic_order": "antiferromagnetic"}, "notes_on_the_results": {"notes": ["The remaining notes are on the crystal's structure and ground state.", "Only some starts reach its moments, and DFT often gives such a metal moments that the real one lacks, so this one's may not be real."]}, "run_times": {"this_property": ["Our DFT code, r²SCAN single point with Bader charges (12 atoms, 392 k-points, spin-polarised): 36 s on 16 vCPUs (AMD EPYC)."]}}